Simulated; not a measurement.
{"formula": "SrFeAl3", "space_group": "Pm-3m", "property": "magnetic ground state among collinear orders", "method": {"name": "r²SCAN", "program": "dft", "known_error": "On metals of V to Ni other than oxides and halides in our tests, it told rightly whether a magnet has a net moment or is an antiferromagnet in 82 of 96, made strong magnets' net moments 14% too large on average, and gave moments to 13 of 22 that have no magnetic order. Its competing phases and elements may have used any of our builds. Put on one zero, their energies agreed within 0.13 meV per atom in nine of ten, but about one magnetic run in fifty ended in another state."}, "notes": ["The moments are spins alone, and a site's is that within a sphere whose radius is about 0.4 of its atom's shortest bond.", "The polarisation is averaged over about 0.1 eV.", "Moments that are too large can reverse the polarisation's sign, as they do in iron.", "r²SCAN puts the magnetic metals Cr, Fe and Co too low in energy beside many of their compounds, so one that has been made can seem unstable, most of all where that element is among its competing phases.", "In our tests r²SCAN made most magnetic metals' net moments too large, a few by over half. A weak moment can be several times too large, and even a large one may not be real."], "caution": "Some of these results are doubtful; see the notes after them.", "values": {"magnetic_order": "ferromagnetic", "kind_of_order_is_decided_in_this_method": true, "net_moment_μB_per_formula_unit": 0.91, "magnetisation_T": 0.11, "site_moments_μB": {"Sr": 0.06, "Fe": 0.94}, "spin_polarisation_at_fermi_level_percent": 52, "list_of_orders": [{"order": "parallel spins", "energy_meV_per_magnetic_atom": 0}, {"order": "spins opposed in all of the Fe–Fe pairs at 4.62 Å (1.3 μB on Fe)", "energy_meV_per_magnetic_atom": 43}, {"order": "spins opposed in 1/6 of the Fe–Fe pairs at 4.62 Å", "energy_meV_per_magnetic_atom": 46}, {"order": "spins opposed in 2/3 of the Fe–Fe pairs at 4.62 Å", "energy_meV_per_magnetic_atom": 66}]}, "structure": {"cell": {"a": 4.622}, "sites": [["Sr", "1a", 0, 0, 0], ["Fe", "1b", 0.5, 0.5, 0.5], ["Al", "3c", 0, 0.5, 0.5]], "relaxed_in": "r²SCAN", "starting_structure": "a calculated one from the Alexandria database"}, "ground_state": {"method": "r²SCAN", "program": "dft", "energy_above_hull_meV_per_atom": 96}, "notes_on_the_results": {"notes": ["By their coarse meshes of k-points, the list's energies can be several meV off.", "This is the lowest state found from ten collinear starts. The list's distances and energies, per Fe, are from rougher runs with fewer k-points, on the structure relaxed from parallel spins. With the two compared states relaxed and with the full k-points, the best other state lies 42 meV per Fe higher. The list leaves out further states, from +71 up."]}}